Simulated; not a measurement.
{"formula": "WB4", "space_group": "P6_3/mmc", "property": "relaxed structure and ground state", "method": {"name": "LAK", "program": "VASP 6.6.1", "in_general": "The crystal is relaxed with density functional theory in VASP, a plane-wave PAW code, using LAK, a meta-GGA functional, with spin. DFT starts from a learned potential's guess (PET-MAD or PET-OMat) where that lies near the starting structure, and from the starting structure too where the guess goes far. A few collinear magnetic orders are tried wherever a moment survives, and the relaxation keeps the starting symmetry unless such an order lowers it. All this is at 0 K, for perfectly ordered crystals, without zero-point energy, spin–orbit coupling, a Hubbard U or long-range dispersion forces. VASP gives the energies, forces and stresses, and our own optimiser moves the atoms and the cell, with the stress corrected for the finite cutoff.", "caveats": ["Two compounds called WB₄ have this group. This is the stoichiometric one, made under high pressure, and a model of the usual one, which is about WB₄.₂, is calculated apart."]}, "values": {"volume_Å3_per_atom": 8.37, "density_g_per_cm3": 9.01, "formation_energy_eV_per_atom": -0.202, "band_gap_eV": 0.0, "magnetic_order": "none"}, "structure": {"cell": {"a": 2.964, "c": 10.996}, "sites": [["W", "2c", "1/3", "2/3", 0.25], ["B", "4f", "1/3", "2/3", 0.0462], ["B", "4f", "1/3", "2/3", 0.6106]], "relaxed_in": "LAK", "starting_structure": "a calculated one from the Open Quantum Materials Database", "before_relaxation": {"space_group": "P6_3/mmc", "cell": {"a": 2.951, "c": 10.999}, "sites": [["W", "2c", "1/3", "2/3", 0.25], ["B", "4f", "1/3", "2/3", 0.0454], ["B", "4f", "1/3", "2/3", 0.6109]]}}, "notes_on_the_results": {"notes": ["Relaxed WB₄: space group P6_3/mmc, 10 atoms in the primitive cell, 8.37 Å³ per atom, 9.01 g/cm³", "Neighbours: W has 8 B (2 at 2.24 and 6 at 2.30 Å) and 6 W at 2.96 Å. B1 has 7 B (1 at 1.72, 3 at 1.85 and 3 at 1.99 Å) and 1 W at 2.24 Å. B2 has 4 B (1 at 1.72 and 3 at 1.85 Å) and 3 W at 2.30 Å.", "Formation energy: −0.202 eV per atom, from bcc W (space group Im-3m) and α-rhombohedral B (space group R-3m).", "Magnetism: no moments survive from a start with parallel spins.", "Band gap (LAK): none, so it is a metal. Its electrons could fill whole bands, but these overlap the next by at least 0.87 eV. The density of states at the Fermi level, averaged over about 0.1 eV, is 0.07 per eV per atom."]}, "run_times": {"this_calculation": ["The learned potential PET-MAD, first guess at the structure, which DFT may not use (10 atoms): 15 s on 4 vCPUs (AMD EPYC).", "VASP, LAK single point, 2 runs (10 atoms): 1.9 min (676 k-points) and 2.2 min (72 k-points, spin-polarised, light settings) on 4 vCPUs (AMD EPYC).", "The learned potential PET-OMat, finite-difference Hessian to precondition DFT's relaxation (10 atoms): 9 s on 4 vCPUs (AMD EPYC).", "VASP, LAK relaxation (10 atoms, 300 k-points, 3 steps): 5.1 min on 4 vCPUs (AMD EPYC).", "VASP, LAK single point with band energies (10 atoms, 676 k-points, bands at 124 k-points): 5.6 min on 4 vCPUs (AMD EPYC).", "Together these used 61 vCPU-minutes."]}}